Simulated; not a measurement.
{"formula": "Sc4RuRh2", "space_group": "R-3m", "property": "Bader charges", "method": {"name": "r²SCAN, with Bader's analysis of the density", "program": "our DFT code", "known_error": "In our tests on over 100 crystals, our DFT code's and VASP's mean charges of an element differed by 0.01 e in the median, and by about 0.3 e at most, in perchlorates, where our DFT code's match a calculation with all the electrons."}, "notes": ["A Bader charge is not an oxidation state: in a salt it's usually smaller, and in an alloy it also counts how the atoms share the space.", "Our own script averages the atoms' charges, and gives any maximum of the density on a bond between two like atoms of a non-metal or metalloid to those atoms.", "Electrons between the atoms, as in an electride, count as an atom's unless the density has a maximum there."], "values": {"mean_charges_e": {"Sc": 1.47, "Ru": -1.53, "Rh": -2.18}, "mean_basin_volumes_Å3": {"Sc": 11.6, "Ru": 22.7, "Rh": 30.3}}, "structure": {"cell": {"a": 4.536, "c": 21.867}, "sites": [["Sc", "6c", 0, 0, 0.1252], ["Sc", "6c", 0, 0, 0.3761], ["Ru", "3a", 0, 0, 0], ["Rh", "6c", 0, 0, 0.2512]], "relaxed_in": "r²SCAN", "starting_structure": "a calculated one from the Alexandria database"}, "ground_state": {"method": "r²SCAN", "program": "our DFT code", "energy_above_hull_meV_per_atom": 83, "magnetic_order": "none"}, "run_times": {"this_property": ["Our DFT code, r²SCAN single point with Bader charges (7 atoms, 864 k-points): 14 s on 4 vCPUs (AMD EPYC)."]}}